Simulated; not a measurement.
{"molecule": "RhF2Cl", "what": "The cross section and rate for the ionisation of chlorodifluororhodium by electrons, with its polarisability, in the gas", "formula": "ClF2Rh", "about": "Each species is calculated as one molecule in vacuum, in its lowest form found. Molecules are chosen to fill series, and some have never been made.", "series": ["The ions of MF2Cl, in the gas", "The ions of RhClX2, in the gas", "The ions of RhF2X, in the gas", "The ions of RhFₙCl, in the gas", "The ions of RhF₃₋ₙClₙ, in the gas"], "method": {"structure": "The lowest form found of the neutral, a triplet, from starts that the learned potential OrbMol-v2 proposed. It was relaxed in ωB97X-D3(BJ), in PySCF.", "cross_section": "The binary-encounter-Bethe (BEB) model of Kim and Rudd (Phys. Rev. A 50, 3954), a formula with no fitted constant, on the binding and kinetic energies of Hartree–Fock orbitals from PySCF 2.15.1. Those are in def2-TZVP. The level with the largest share (90%) of the orbital that ωB97X-D3(BJ)'s ion lacks is moved to ωB97M-V's vertical ionisation energy, as is any that lies above that, and the others keep Hartree–Fock's energies, which are often too deep. The rates depend strongly on those levels, so they're rougher than the peak. It's the total over all the ions that a collision gives, but leaves out excitation followed by autoionisation. Orbitals of like energies are listed together. Atoms beyond Ne have that basis uncontracted, and SBKJC core potentials, after Huo and Kim (Chem. Phys. Lett. 319, 576). Ionisation from those cores is left out.", "on_G₀W₀'s_levels": "The same sum, on ωB97X-D3(BJ)'s orbitals in that basis, with their binding energies from PySCF's G₀W₀ (density-fitted, by analytic continuation), and with no level moved. Each estimates a band of the photoelectron spectrum, without spin–orbit coupling, though beyond about 20 eV a real band often breaks up into satellites. Levels that DFT puts deeper than 40 eV only keep DFT's energies, and are marked so. A level's make-up is Löwdin's, in the free atoms' orbitals. Each spin has levels of its own, which only roughly stand for the ion's multiplets.", "dipole_and_polarisability": "ωB97M-V without its VV10 term, in PySCF, with all electrons in x2c-TZVPPall and diffuse functions. The polarisability is the electronic part alone, from the dipole in small static fields."}, "checks_against_measurements": ["On 1 measured peak cross section of a transition metal's compound, BEB on Hartree–Fock's levels is off by 0.30 Å² (2.0%), but that is too few to judge. BEB on G₀W₀'s levels is off by 9.7%.", "The rates, and the cross sections away from the peak, aren't checked.", "On 23 measured first photoelectron bands of transition metals' compounds (mostly closed shells), G₀W₀ is off by a mean of 0.25 eV (2.6%) and at most 0.7 eV, which passes the limit of 5% that was set beforehand. Their deeper levels aren't checked.", "On 16 measured polarisabilities (of hydrides, halides, three metallocenes and OsO4), ωB97M-V is off by a mean of 0.31 Å³ (3.6%), which passes the limit of 6% that was set beforehand, as do its trends. It had no case like this one, so this counts as unchecked."], "vertical_ionisation_energy_eV": {"ωB97M-V": 11.12, "PBE0-D3(BJ)": 10.89, "r²SCAN-D4": 10.5, "B2GP-PLYP-D3(BJ)": 11.18, "CCSD(T)": 11.02}, "Hartree–Fock_orbitals_[binding_eV,kinetic_eV,electrons]": [[12.5, 36.4, 1, "moved to the ionisation energy"], [12.8, 29.6, 3], [13.5, 43.2, 1], [13.6, 56.9, 1], [15.7, 49.0, 1], [16.1, 95.1, 2], [16.2, 68.4, 1], [17.2, 81.0, 3], [17.6, 70.2, 1], [17.6, 79.5, 3], [18.2, 78.4, 2], [18.4, 82.1, 1], [20.5, 79.7, 2], [21.0, 76.7, 1], [21.8, 76.5, 1], [29.7, 16.1, 2], [42.4, 106.7, 3], [43.1, 104.8, 1], [67.5, 65.7, 3], [71.8, 65.8, 2], [73.3, 65.7, 1], [105.6, 43.8, 1], [109.6, 43.6, 1], [715.5, 1013.4, 4]], "BEB_cross_section_Å²": {"12 eV": 0.0412, "15 eV": 0.507, "20 eV": 1.9, "30 eV": 4.65, "50 eV": 7.37, "70 eV": 8.31, "100 eV": 8.6, "200 eV": 7.53, "500 eV": 4.81, "1000 eV": 3.02}, "its_peak": {"eV": 97, "Å²": 8.61}, "BEB_rate_coefficient_for_Maxwellian_electrons_m³_per_s": {"kT = 2 eV": {"value": 7e-17, "with_the_methods'_highest_and_lowest_ionisation_energies": [6.9e-17, 8.3e-17]}, "kT = 3 eV": {"value": 8e-16, "with_the_methods'_highest_and_lowest_ionisation_energies": [7.9e-16, 8.7e-16]}, "kT = 5 eV": {"value": 6.9e-15, "with_the_methods'_highest_and_lowest_ionisation_energies": [6.8e-15, 7.2e-15]}, "kT = 10 eV": {"value": 4.5e-14, "with_the_methods'_highest_and_lowest_ionisation_energies": [4.5e-14, 4.6e-14]}}, "on_G₀W₀'s_levels": {"G₀W₀_levels_[binding_eV,kinetic_eV,electrons,make-up]": [[10.9, 50.2, 1, "62% Cl 3p, 36% Rh 4d"], [11.2, 63.5, 1, "67% Rh 4d"], [11.4, 43.2, 1, "74% Cl 3p, 25% Rh 4d"], [11.6, 50.7, 1, "68% Cl 3p, 21% Rh 4d"], [11.9, 60.5, 1, "58% Rh 4d, 24% Cl 3p"], [12.0, 35.6, 1, "81% Cl 3p"], [12.5, 97.0, 1, "53% Rh 4d, 46% F 2p"], [13.2, 75.8, 1, "48% F 2p, 26% Cl 3p"], [13.4, 52.0, 1, "58% Rh 4d, 38% Cl 3p"], [13.9, 60.0, 1, "71% Rh 4d, 26% Cl 3p"], [14.4, 47.4, 1, "53% Cl 3p, 23% Rh 4d"], [14.7, 49.9, 1, "47% Cl 3p, 40% Rh 4d"], [14.8, 78.5, 2, "86% F 2p"], [15.3, 86.8, 2, "96% F 2p"], [15.6, 79.4, 2, "85% F 2p"], [15.6, 84.5, 1, "96% F 2p"], [16.0, 72.8, 1, "69% F 2p, 27% Rh 4d"], [16.9, 75.3, 1, "54% F 2p, 46% Rh 4d"], [17.4, 73.1, 1, "52% Rh 4d, 44% F 2p"], [17.6, 81.4, 1, "70% F 2p, 24% Rh 4d"], [18.1, 81.7, 1, "68% F 2p, 26% Rh 4d"], [25.3, 16.3, 2, "92% Cl 3s"], [36.2, 108.4, 3, "95% F 2s"], [36.8, 106.1, 1, "89% F 2s"], [59.4, 65.7, 2, "100% Rh 4p", "DFT's"], [60.7, 65.7, 3, "99% Rh 4p", "DFT's"], [62.7, 65.6, 1, "98% Rh 4p", "DFT's"], [94.1, 44.1, 2, "99% Rh 4s", "DFT's"], [674.3, 1012.9, 4, "100% F 1s", "DFT's"]], "BEB_cross_section_Å²": {"12 eV": 0.106, "15 eV": 0.937, "20 eV": 3.09, "30 eV": 6.38, "50 eV": 9.44, "70 eV": 10.4, "100 eV": 10.7, "200 eV": 9.17, "500 eV": 5.77, "1000 eV": 3.6}, "its_peak": {"eV": 92, "Å²": 10.7}, "BEB_rate_coefficient_for_Maxwellian_electrons_m³_per_s": {"kT = 2 eV": 1.3e-16, "kT = 3 eV": 1.4e-15, "kT = 5 eV": 1.1e-14, "kT = 10 eV": 6.3e-14}, "agreement": "Its first level, at 10.95 eV, is 1% below ωB97M-V's vertical ionisation energy without its spin–orbit shift. Its peak is 24% above that on Hartree–Fock's levels, and its rate at kT = 3 eV is 73% above theirs."}, "in_ωB97M-V": {"dipole_moment_D": 1.66, "mean_polarisability_Å³": 7.65}, "atoms_in_ωB97X-D3(BJ)_Å": "Rh 0.000 0.000 0.000; F 1.135 -1.376 0.334; F -1.503 1.013 -0.096; Cl 1.409 1.390 -0.918", "run_times": ["ωB97X-D3(BJ) relaxations of a neutral species, with its vibrations, and its single points in four functionals and with spin–orbit coupling, and its ions at that structure, its Hartree–Fock orbitals and its dipole in small fields, in PySCF (4 atoms): 1,016 s on 4 vCPUs (Intel Xeon).", "ωB97X-D3(BJ) single points of a neutral and its cation, with the neutral's Hartree–Fock orbitals and G0W0 levels, in PySCF (4 atoms): 61 s on 4 vCPUs (AMD EPYC)."]}